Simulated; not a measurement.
{"formula": "AgCu3In4Te8", "space_group": "P1", "property": "band gap's change with temperature", "method": {"name": "the non-adiabatic theory of Allen, Heine and Cardona, with r²SCAN's electrons and harmonic phonons from displaced atoms in a supercell, and a learned potential's thermal expansion", "program": "VASP 6.6.1, with our DFT code for the Born charges, the electronic permittivity and the expansion's effect on the gap; UPET 0.3.1 for the learned potentials; phonopy 4.13.0 to test the phonons; and our own scripts for the force constants, the longest polar waves, Fröhlich's estimate and the expansion", "known_error": "In our tests on tetrahedral group IV, III–V and II–VI semiconductors, 12 slopes near 300 K were typically 12% off measurement, mostly too gentle, and 15 zero-point shifts 40% off (most against the values in Miglio et al., arXiv:2011.12765), mostly too large in size, but other crystals may err far more: in LiH the method missed nearly all of the gap's measured fall from 0 to 300 K."}, "notes": ["Each shift, and each change of the cell, is from the static crystal, whose atoms are at rest. A band edge's shift is positive upward in energy. The edges' wave vectors are the ground state's, and a real or warm crystal may order its valleys otherwise. Excitons, spin–orbit coupling and the phonons' anharmonicity are left out.", "The thermal expansion is by the quasi-harmonic approximation to first order, in the learned potential PET-OMAD, on a structure that the potential relaxed and DFT didn't. Its strains are put on the cell that is given, and DFT gives their effect on the gap.", "Such potentials' expansions are typically 10 to 20% off measurement, and sometimes far more, and they often err on which axis expands more.", "The phonons were calculated in one supercell, of 64 atoms and with one wave vector for its electrons, and interpolated to a mesh of 12×10×6, with a correction for longer polar waves.", "With Te, spin–orbit coupling can change an edge and its shift.", "The vibrations are calculated without rVV10, in the cell that was relaxed with it.", "Fröhlich's binding, αħω, is what the field of the polar phonons alone would give a carrier at its band edge, and is only for comparison. Its mass is the square of the mean of √m over directions and over the edge's bands, a polar phonon's energy from the edge.", "The gap at 300 K is the ground state's gap without spin–orbit coupling plus the shift, so it has that gap's error.", "The remaining notes are on the crystal's structure and ground state.", "The ground state's two gaps alone don't show whether spin–orbit coupling has inverted the bands.", "r²SCAN+rVV10 puts Cu's and Ag's filled d levels too high, so such a compound's gap is typically 0.6 to 1.1 eV too narrow, and can close.", "With spin–orbit coupling a gap in r²SCAN+rVV10 is usually too narrow, unless the bands are inverted, so it needn't be nearer the real one than the gap without."], "structure": {"cell": {"a": 6.255, "b": 7.669, "c": 11.719, "alpha": 77.33, "beta": 74.52, "gamma": 65.94}, "sites": [["Ag", "1a", 0, 0, 0], ["Cu", "1a", -0.002, 0.5024, 0.4978], ["Cu", "1a", 0.7463, 0.1274, 0.3798], ["Cu", "1a", 0.7517, 0.6254, 0.8675], ["In", "1a", 0.2471, 0.3764, 0.1273], ["In", "1a", 0.2506, 0.8768, 0.6197], ["In", "1a", 0.5002, 0.2561, 0.7444], ["In", "1a", 0.4981, 0.7466, 0.2529], ["Te", "1a", 0.0875, 0.813, 0.4357], ["Te", "1a", 0.1013, 0.3305, 0.9322], ["Te", "1a", 0.3682, 0.2085, 0.5452], ["Te", "1a", 0.4005, 0.6872, 0.0475], ["Te", "1a", 0.6386, 0.064, 0.1994], ["Te", "1a", 0.6573, 0.5658, 0.6828], ["Te", "1a", 0.8674, 0.9218, 0.8163], ["Te", "1a", 0.8731, 0.4206, 0.3301]], "relaxed_in": "r²SCAN+rVV10", "starting_structure": "a calculated one from the Materials Project"}, "values": {"slope_at_300_K_meV_per_K": -0.2, "zero_point_shift_meV": -27, "shift_at_300_K_meV": -70, "change_from_0_to_300_K_meV": -43, "band_gap_at_300_K_in_r²SCAN+rVV10_eV": 0.39, "by_vibrations_at_a_fixed_lattice": {"slope_at_300_K_meV_per_K": -0.1, "zero_point_shift_meV": -15, "shift_at_300_K_meV": -40}, "by_thermal_expansion": {"slope_at_300_K_meV_per_K": -0.1, "zero_point_shift_meV": -13, "shift_at_300_K_meV": -30}, "valence_edge_at_a_fixed_lattice": {"slope_at_300_K_meV_per_K": -0.02, "zero_point_shift_meV": 5, "shift_at_300_K_meV": -2}, "conduction_edge_at_a_fixed_lattice": {"slope_at_300_K_meV_per_K": -0.12, "zero_point_shift_meV": -10, "shift_at_300_K_meV": -41}, "frohlich_coupling": {"hole": 0.25, "electron": 0.089}, "frohlich_binding_meV": {"hole": 5, "electron": 2}, "frohlich_mass_m_e": {"hole": 0.44, "electron": 0.054}, "mean_electronic_permittivity": 11.4, "mean_static_permittivity": 13.7, "mean_polar_phonon_meV": 20, "mean_phonon_meV": 14, "rms_displacement_along_one_axis_pm": {"Cu": {"0 K": 5.3, "300 K": 13.7}, "Ag": {"0 K": 5.2, "300 K": 16.2}, "In": {"0 K": 4.3, "300 K": 12.3}, "Te": {"0 K": 4.1, "300 K": 11.5}}, "volume_change_in_a_learned_potential_percent": {"0 K": 0.36, "300 K": 0.7}, "axes_change_at_300_K_in_a_learned_potential_percent": {"a": 0.1, "b": 0.43, "c": 0.2}}, "ground_state": {"method": "r²SCAN+rVV10", "program": "our DFT code", "energy_above_hull_meV_per_atom": 2, "band_gap_eV": 0.46, "band_gap_with_spin_orbit_eV": 0.28, "magnetic_order": "none"}, "notes_on_the_results": {"notes": ["A second learned potential, PET-MAD, gives its own expansion, likewise of a structure that it relaxed, which moves the gap by −12 meV at 0 K and −30 meV at 300 K, with a slope of −0.090 meV/K.", "Halving that mesh moves the shifts at 0 and 300 K by 6 and 3 meV, and the slope by 0.02 meV/K.", "In VASP's runs for the vibrations, the gap between the wave vectors of the ground state's edges is 0.49 eV before any shift.", "The real gap of some compounds of Cu or Ag widens with warming. If this is such a crystal, even the slope's sign may be wrong. After our tests, and with our DFT code, this method gave PbTe +0.03 meV/K in all and −0.08 at a fixed lattice, against a measured +0.3 to +0.5 (quoted in arXiv:1809.02643)."]}, "run_times": {"this_property": ["Our DFT code, r²SCAN single point (16 atoms, 90 k-points): 39 s on 16 vCPUs (AMD EPYC).", "Our DFT code, r²SCAN DFPT permittivity and Born charges with their ground state (16 atoms, 90 k-points, further k-points of its own for the field's response): 5.3 min on 16 vCPUs (AMD EPYC).", "The learned potential PET-OMAD, relaxation, and quasi-harmonic phonons in supercells (16-atom unit cell): 1.9 min on 16 vCPUs (AMD EPYC).", "Our DFT code, r²SCAN+rVV10 single point, 7 runs (16 atoms, 90 k-points): 24 to 37 s each on 16 vCPUs (AMD EPYC), summing to 3.2 min.", "Our DFT code, r²SCAN+rVV10 single point with band energies, 7 runs (16 atoms, 60 k-points): from 23 s (bands at 36 k-points) to 51 s (bands at 60 k-points) on 16 vCPUs (AMD EPYC), summing to 3.5 min.", "The learned potential PET-MAD, relaxation, and quasi-harmonic phonons in supercells (16-atom unit cell): 2.0 min on 16 vCPUs (Intel Xeon)."]}}